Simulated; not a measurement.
{"material": "amorphous Si₅₈Al₄₂ oxide", "family": "silicate glasses and oxynitrides", "design": {"base": "Si", "second": "Al", "second_percent": 42, "third": null, "third_percent": 0, "fourth": null, "fourth_percent": 0, "nitrogen": 0}, "nominal_atomic_percent": {"Al": 15.05, "O": 64.16, "Si": 20.79}, "method": "One cell of this glass, which learned potentials quenched from the melt and DFT then relaxed. One cell's values scatter about the glass's. Springs kept the hot anions from pairing. So fast a quench leaves more disorder than a real glass has, and the composition may really crystallise or unmix. VASP then calculated the cells in r²SCAN+rVV10 at one k-point, without spin. A cell counts as relaxed if no force is over 0.15 eV/Å. A learned potential proposes how the ions follow a strain or a field, and directions in which it slides are pinned. That can leave one cell's modulus a fifth too high. The moduli are Voigt's averages, an upper bound. Neighbours are counted within 1.32 times the cation's usual distance to its three nearest anions, and their means are over the cations. The mean bond length averages each kind of bond's median. The formation energy is from the elements' crystals and molecules, whose runs had their own cutoff and k-meshes, with no correction. The electrons' responses are plain r²SCAN's. The spectrum is of independent electrons on a finer mesh, with the empty bands raised by HSE06's shift. Tauc's line is fitted where α is 30,000 to 200,000 per cm, and no gap is given where it ends well below the cells' lowest transitions. The index is at 633 nm, from ε∞ in a finite field, with that spectrum's dispersion.", "check_against_measurements": {"summary": "Against measurements on dense films and bulk glasses of oxides and oxynitrides, this method's mean error, and its root-mean-square error in a change, were: density 1% low and 5% (45 cases); Young's modulus 18% low and 21% (29 cases); index 1% high and 3% (34 cases); dielectric constant κ 3% low and 37% (76 cases); Tauc gap 13% low and 23% (31 cases, and 1 with no value). Over amorphous materials of all sorts, they were 1% high and 2% for 50 bond lengths, and 1% high and 13% for 53 coordination numbers. No formation energy or thermal conductivity was compared.", "properties": {"density": {"bar": "met", "least_change_taken_as_resolved": "12%"}, "Young's modulus": {"bar": "missed, with an error in a change of 21% (23% among films), against a bar of 11% and 64% for predicting no change", "least_change_taken_as_resolved": "26%"}, "refractive index": {"bar": "missed, with an error in a change of 4.1% among films, against a bar of 3.5% and 19% for predicting no change", "least_change_taken_as_resolved": "7%"}, "dielectric constant κ": {"bar": "missed, with an error in a change of 37% (45% among films), against a bar of 15% and 90% for predicting no change", "least_change_taken_as_resolved": "57%"}, "Tauc gap": {"bar": "missed, with an error in a change of 23%, against a bar of 9% and 39% for predicting no change", "least_change_taken_as_resolved": "26%"}, "mean bond length": {"bar": "missed, with an error in a change of 2.7% among films, against a bar of 2% and 22% for predicting no change", "least_change_taken_as_resolved": "4%"}, "mean coordination number": {"bar": "missed, with an error in a change of 13% (15% among films), against a bar of 10% and 69% for predicting no change", "least_change_taken_as_resolved": "17%"}}}, "atoms_in_the_cell": {"Al": 14, "O": 63, "Si": 21}, "density_g_per_cm3": 2.517, "youngs_modulus_gpa": 89.289, "mean_coordination": 4.143, "mean_bond_length_angstrom": 1.698, "formation_energy_ev_per_atom": -3.02, "static_dielectric_constant": 5.135, "refractive_index": 1.537, "tauc_gap_ev": 6.266, "bulk_modulus_gpa": 48.234, "shear_modulus_gpa": 37.47, "electronic_dielectric_constant": 2.333, "hse06_gap_between_levels_at_gamma_ev": 5.555, "failures": [], "structure_from_the_learned_potential": {"cubic_cell_side_angstrom": 10.967, "positions_angstrom": {"Al": [[9.341, 0.088, 5.105], [3.287, 5.154, 7.75], [1.176, 0.572, 4.562], [3.49, 7.873, 8.495], [9.662, 2.514, 6.987], [5.694, 3.486, 7.12], [0.339, 5.072, 2.546], [0.466, 4.801, 5.86], [5.324, 8.573, 2.05], [3.534, 3.3, 10.349], [7.926, 9.212, 7.565], [6.683, 1.092, 6.339], [4.901, 1.989, 1.7], [3.19, 1.733, 6.746]], "O": [[4.285, 6.71, 7.257], [10.64, 3.512, 2.799], [2.057, 10.444, 0.727], [5.739, 2.897, 2.919], [2.09, 6.663, 8.25], [6.337, 4.741, 8.049], [1.034, 5.405, 4.231], [10.679, 7.35, 9.294], [3.313, 6.94, 4.859], [5.87, 9.327, 0.519], [8.131, 7.296, 3.822], [1.969, 3.093, 9.691], [6.515, 0.698, 1.793], [0.055, 10.29, 5.361], [0.528, 0.893, 10.063], [10.25, 3.532, 5.491], [10.525, 7.667, 4.681], [8.295, 2.7, 3.832], [10.113, 6.263, 2.416], [3.483, 4.728, 3.502], [3.66, 8.975, 2.244], [6.347, 2.96, 5.589], [3.95, 4.92, 9.55], [2.109, 1.717, 5.417], [2.457, 1.096, 8.172], [4.23, 5.713, 1.048], [1.88, 10.594, 3.355], [7.357, 3.191, 9.972], [3.916, 0.675, 2.076], [6.236, 1.964, 7.984], [8.928, 9.344, 6.013], [9.916, 8.838, 2.494], [5.973, 6.711, 5.225], [7.06, 4.924, 3.849], [6.164, 6.43, 10.388], [10.785, 9.406, 10.788], [4.003, 9.468, 8.109], [8.593, 10.829, 3.375], [2.299, 4.907, 6.15], [10.628, 0.285, 1.57], [0.138, 2.285, 7.864], [10.475, 1.336, 4.291], [6.594, 0.639, 4.652], [6.554, 10.312, 7.144], [8.62, 1.175, 6.334], [4.605, 0.642, 6.473], [6.833, 0.491, 10.111], [8.628, 3.604, 7.723], [1.734, 5.115, 1.567], [7.166, 7.795, 8.252], [8.376, 5.634, 9.402], [4.724, 8.954, 5.752], [5.817, 6.975, 2.568], [10.849, 5.708, 7.17], [4.977, 2.219, 10.482], [3.824, 7.509, 10.111], [8.482, 7.904, 10.541], [9.225, 9.57, 8.656], [0.437, 8.291, 7.028], [8.363, 10.24, 0.84], [3.945, 3.439, 7.253], [3.601, 3.284, 1.207], [6.328, 9.447, 3.188]], "Si": [[4.896, 10.067, 6.926], [9.774, 8.611, 9.827], [10.509, 8.807, 5.809], [2.633, 5.511, 4.626], [9.438, 10.27, 2.013], [6.723, 6.504, 3.776], [0.49, 6.949, 7.97], [7.719, 4.313, 8.798], [2.91, 10.386, 2.139], [9.889, 2.826, 3.99], [3.247, 4.748, 1.874], [0.57, 10.769, 0.269], [6.37, 1.955, 9.637], [6.799, 3.352, 4.012], [6.828, 10.574, 0.503], [1.251, 1.824, 8.941], [4.582, 6.186, 10.522], [4.621, 7.353, 5.75], [9.635, 7.472, 3.306], [7.492, 6.987, 9.625], [6.862, 10.904, 3.287]]}}, "structure_relaxed_by_dft": {"cubic_cell_side_angstrom": 10.924, "positions_angstrom": {"Al": [[9.301, 0.077, 5.092], [3.253, 5.114, 7.739], [1.17, 0.577, 4.55], [3.473, 7.822, 8.48], [9.604, 2.504, 6.935], [5.687, 3.499, 7.087], [0.313, 5.059, 2.521], [0.438, 4.765, 5.843], [5.296, 8.531, 2.02], [3.529, 3.288, 10.304], [7.897, 9.182, 7.547], [6.635, 1.087, 6.309], [4.879, 1.973, 1.677], [3.184, 1.745, 6.698]], "O": [[4.256, 6.67, 7.232], [10.596, 3.486, 2.754], [2.07, 10.458, 0.727], [5.703, 2.903, 2.885], [2.078, 6.597, 8.252], [6.319, 4.743, 8.042], [0.999, 5.366, 4.214], [10.637, 7.326, 9.285], [3.268, 6.907, 4.838], [5.852, 9.279, 0.495], [8.096, 7.31, 3.834], [1.998, 3.107, 9.555], [6.497, 0.707, 1.764], [0.07, 10.26, 5.371], [0.528, 0.936, 10.021], [10.179, 3.513, 5.444], [10.505, 7.641, 4.671], [8.251, 2.66, 3.784], [10.038, 6.243, 2.402], [3.45, 4.671, 3.504], [3.63, 8.906, 2.218], [6.322, 2.972, 5.555], [3.958, 4.892, 9.518], [2.102, 1.75, 5.37], [2.439, 1.06, 8.099], [4.234, 5.64, 1.061], [1.868, 10.532, 3.359], [7.353, 3.171, 9.941], [3.937, 0.645, 2.12], [6.213, 1.969, 7.945], [8.901, 9.303, 6.003], [9.904, 8.823, 2.491], [5.923, 6.654, 5.192], [7.078, 4.912, 3.813], [6.159, 6.403, 10.381], [10.767, 9.397, 10.755], [3.976, 9.421, 8.086], [8.546, 10.781, 3.372], [2.264, 4.87, 6.142], [10.591, 0.328, 1.571], [0.136, 2.285, 7.789], [10.431, 1.315, 4.264], [6.531, 0.654, 4.623], [6.525, 10.267, 7.118], [8.565, 1.164, 6.308], [4.589, 0.646, 6.443], [6.825, 0.474, 10.042], [8.592, 3.604, 7.676], [1.719, 5.114, 1.557], [7.162, 7.757, 8.232], [8.374, 5.613, 9.397], [4.692, 8.919, 5.72], [5.813, 6.945, 2.534], [10.78, 5.677, 7.151], [4.974, 2.21, 10.463], [3.809, 7.469, 10.101], [8.456, 7.891, 10.537], [9.192, 9.557, 8.64], [0.463, 8.252, 7.023], [8.344, 10.207, 0.834], [3.939, 3.424, 7.217], [3.537, 3.229, 1.2], [6.283, 9.414, 3.161]], "Si": [[4.867, 10.025, 6.903], [9.744, 8.597, 9.811], [10.489, 8.773, 5.808], [2.595, 5.47, 4.615], [9.413, 10.252, 2.014], [6.707, 6.483, 3.755], [0.483, 6.903, 7.962], [7.708, 4.305, 8.776], [2.905, 10.334, 2.145], [9.842, 2.801, 3.944], [3.219, 4.7, 1.874], [0.579, 10.77, 0.273], [6.36, 1.944, 9.595], [6.772, 3.346, 3.975], [6.81, 10.528, 0.486], [1.249, 1.822, 8.865], [4.579, 6.148, 10.502], [4.581, 7.316, 5.723], [9.6, 7.461, 3.303], [7.481, 6.961, 9.616], [6.818, 10.87, 3.266]]}}, "run_times": ["melt and quench on the learned potential PET-MAD-S 1.6 (with VASP's single points, to correct its pressure), 6 runs (98 to 103 atoms): 3,547 to 4,062 s each on 4 vCPUs (Intel Xeon).", "r²SCAN+rVV10 relaxation in VASP, 6 runs (98 to 103 atoms): 172 to 401 s each on 16 vCPUs (AMD EPYC, Intel Xeon).", "r²SCAN response to a field in VASP, 4 runs (98 to 103 atoms): 856 to 1,540 s each on 16 vCPUs (AMD EPYC).", "r²SCAN+rVV10 force constants in VASP, 4 runs (98 to 103 atoms): 443 to 659 s each on 16 vCPUs (AMD EPYC).", "r²SCAN+rVV10 elastic constants in VASP, 6 runs (98 to 103 atoms): 462 to 969 s each on 16 vCPUs (AMD EPYC, Intel Xeon).", "HSE06 levels in VASP, 4 runs (98 to 103 atoms): 60 to 290 s each on 16 vCPUs (AMD EPYC, Intel Xeon).", "r²SCAN optical spectrum in VASP, 4 runs (98 to 103 atoms): 376 to 1,149 s each on 16 vCPUs (AMD EPYC, Intel Xeon).", "r²SCAN response to a field in VASP (again, by damped steps, as the Born charges had missed their sum rule), 2 runs (98 to 103 atoms): 1,344 to 1,380 s each on 16 vCPUs (AMD EPYC, Intel Xeon)."]}